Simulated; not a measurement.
{"formula": "Y6RhO12", "space_group": "R-3", "property": "band gap and magnetic moments under pressure", "method": {"name": "r²SCAN, from cells of slightly less and more volume with the shape and atoms relaxed, at 0 K", "program": "dft", "known_error": "In our tests of r²SCAN on nine mostly stiff crystals without moments, the gap's dE/d ln V was on average 1.0 eV from the measured one and its dE/dP 7 meV per GPa, though a soft crystal's error per GPa can be many times that, and those tests say nothing of a magnet's slopes."}, "notes": ["The remaining notes are on the crystal's structure and ground state.", "r²SCAN can choose the wrong magnetic order, or give one to a crystal that really has none."], "caution": "The crystal's structure or ground state is in some doubt; see the notes after the results.", "values": {"gap_slope_with_pressure_meV_per_GPa": -11.7, "gap_slope_with_log_volume_eV": 1.8, "least_direct_gap_slope_with_log_volume_eV": 1.91, "log_moment_slope_with_log_volume": 0.18, "hydrostatic_bulk_modulus_GPa": 154}, "structure": {"cell": {"a": 9.731, "c": 9.332}, "sites": [["Y", "18f", 0.0438, 0.2559, 0.6445], ["Rh", "3a", 0, 0, 0], ["O", "18f", 0.0331, 0.2243, 0.4013], ["O", "18f", 0.0426, 0.1868, 0.8892]], "relaxed_in": "r²SCAN", "starting_structure": "a calculated one from the Alexandria database"}, "ground_state": {"method": "r²SCAN", "program": "dft", "energy_above_hull_meV_per_atom": 30, "band_gap_eV": 0.66, "magnetic_order": "antiferromagnetic"}, "notes_on_the_results": {"notes": ["With 2% less and more volume (steps of 0.02 in ln V), and the shape and atoms relaxed, in the same magnetic order, the pressure changes by +3.21 and −2.93 GPa, which is a bulk modulus of 154 GPa. Each 1% of volume changes a by 0.32% and c by 0.35%.", "The r²SCAN gap changes by −34 meV when squeezed and by +38 meV when stretched, so dE/d ln V is 1.80 eV and dE/dP is −11.7 meV per GPa.", "The least direct gap changes by −36 meV when squeezed and by +40 meV when stretched, so its dE/d ln V is 1.91 eV and its dE/dP is −12.5 meV per GPa.", "The integral of the spin density's size, which is 0.16 μB per atom, changes by −0.37% when squeezed and by +0.36% when stretched, so d ln m/d ln V is 0.18.", "The remaining notes are on the crystal's structure and ground state.", "Without a U, the gap in r²SCAN of a compound with moments on an open d shell can be several times too narrow.", "The ground state leaves out spin–orbit coupling, which is strong on Rh, and can change or remove the moments, and with them the order and any gap."]}, "run_times": {"this_property": ["r²SCAN relaxation in a fixed cell, 9 runs (38 atoms, 100 k-points, spin-polarised): from 1.9 min (3 steps) to 3.1 min (5 steps) on 16 vCPUs (AMD EPYC), summing to 22 min.", "r²SCAN single point with band energies, 3 runs (38 atoms, 100 k-points, bands at 63 k-points, spin-polarised): 66 to 96 s each on 16 vCPUs (AMD EPYC), summing to 3.8 min.", "Together these used 7.0 vCPU-hours."]}}